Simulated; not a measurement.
{"formula": "Pt5GaAs", "space_group": "P4/mmm", "property": "relaxed structure and formation energy", "method": {"name": "r²SCAN", "program": "our DFT code", "known_error": "On alloys and other crystals with few anions or none in our tests, it missed measured formation enthalpies by 0.05 eV per atom and volumes by 1.5% on average. Its competing phases and elements may have used any of our builds. Put on one zero, their energies agreed within 0.13 meV per atom in nine of ten, but about one magnetic run in fifty ended in another state."}, "notes": ["A learned potential took the relaxation's first steps, and DFT finished it. No distortion of lower symmetry was looked for, except any that an order of spins or orbitals brings, so the crystal may be unstable against one.", "The values with spin–orbit coupling rest on a further run, with no atom moved. All the others leave it out. In our tests on six compounds, our DFT code and VASP differed by 0.01 eV per atom on average in the coupling's effect on the formation energy.", "The hull is built from a list of measured and predicted phases of these elements, in the same method. Most of those were relaxed by a learned potential and then loosely by DFT, which in a few left the potential's cell as it was.", "In our tests the cohesive energies of 22 transition metals missed by 0.4 eV per atom on average, and a compound carries its elements' errors in proportion.", "The states at the Fermi level are averaged over about 0.1 eV.", "A label such as Pt1 counts that element's sites, in the structure's order.", "The formation energy is relative to fcc Pt, α-Ga and black As (not its usual form).", "Our list of phases has no other structure of this formula, so none was compared."], "structure": {"cell": {"a": 3.951, "c": 7.059}, "sites": [["Pt", "1a", 0, 0, 0], ["Pt", "4i", 0, 0.5, 0.2751], ["Ga", "1c", 0.5, 0.5, 0], ["As", "1b", 0, 0, 0.5]], "relaxed_in": "r²SCAN", "before_relaxation": {"source": "a calculated one from the Alexandria database", "space_group": "P4/mmm", "cell": {"a": 3.989, "c": 7.112}, "sites": [["Pt", "1a", 0, 0, 0], ["Pt", "4i", 0, 0.5, 0.2756], ["Ga", "1c", 0.5, 0.5, 0], ["As", "1b", 0, 0, 0.5]]}}, "values": {"formation_energy_eV_per_atom": -0.387, "energy_above_hull_meV_per_atom": 20, "cohesive_energy_eV_per_atom": 5.26, "band_gap_eV": 0.0, "states_at_fermi_level_per_eV_per_atom": 0.16, "unenhanced_sommerfeld_coefficient_mJ_per_K2_per_mol_of_atoms": 0.38, "density_g_per_cm3": 16.88, "volume_Å3_per_atom": 15.74, "magnetic_order": "none", "formation_energy_with_spin_orbit_eV_per_atom": -0.343, "band_gap_with_spin_orbit_eV": 0.0, "states_at_fermi_level_with_spin_orbit_per_eV_per_atom": 0.18, "dimensions_of_bonding": 3, "is_polar": false, "nearest_neighbours_Å": {"Pt–As": 2.53, "Pt–Ga": 2.77, "Pt–Pt": 2.77}, "neighbours": {"Pt1": "8 Pt at 2.77 Å and 4 Ga at 2.79 Å [cuboctahedron]", "Pt2": "2 As at 2.53 Å, 7 Pt (2 at 2.77, 4 at 2.79 and 1 at 3.17 Å) and 2 Ga at 2.77 Å", "Ga": "12 Pt (8 at 2.77 and 4 at 2.79 Å) [cuboctahedron]", "As": "8 Pt at 2.53 Å [AsPt₈ cube]"}, "shortest_distances_of_other_pairs_Å": {"Ga–Ga": 3.95}, "lowest_mixture_of_other_formulas": [{"formula": "Pt3Ga", "space_group": "P4/mbm", "share_of_atoms": 0.571, "formation_energy_eV_per_atom": -0.48, "structure_is_from": "the Materials Project"}, {"formula": "Pt5As2", "space_group": "C2/c", "share_of_atoms": 0.375, "formation_energy_eV_per_atom": -0.269, "structure_is_by_analogy": true}, {"formula": "PtAs2", "space_group": "Pa-3", "share_of_atoms": 0.054, "formation_energy_eV_per_atom": -0.592, "structure_is_from": "the Materials Project"}], "energy_above_that_mixture_meV_per_atom": 20}, "notes_on_the_results": {"notes": ["The relaxed crystal is itself among the listed phases, one built by analogy with a form of Pt₅AlAs.", "No lower state came from starting with parallel spins.", "Its electrons could fill whole bands, but these overlap the next by at least 0.87 eV."]}, "run_times": {"relaxation_and_ground_state": ["The learned potential PET-MAD, first guess at the structure, which DFT may not use (7 atoms): 15 s on 4 vCPUs (AMD EPYC).", "Our DFT code, r²SCAN single point, 5 runs (7 atoms): from 8 s (294 k-points, light settings) to 15 s (810 k-points) on 4 vCPUs (AMD EPYC), summing to 53 s.", "Our DFT code, r²SCAN relaxation (7 atoms, 384 k-points, 5 steps): 16 s on 4 vCPUs (AMD EPYC).", "Our DFT code, r²SCAN single point with band energies (7 atoms, 384 k-points, bands at 205 k-points): 13 s on 4 vCPUs (AMD EPYC).", "Our DFT code, r²SCAN single point with density of states (7 atoms, 216 k-points, 1,728-point k-mesh for the density of states): 25 s on 4 vCPUs (AMD EPYC).", "Our DFT code, r²SCAN+SOC single point with density of states (7 atoms, 216 k-points, 1,728-point k-mesh for the density of states): 18 s on 16 vCPUs (AMD EPYC).", "Together these used 13 vCPU-minutes."]}}